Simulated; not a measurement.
{"formula": "TaVO5", "space_group": "P2_1/c", "property": "point defect", "of": {"defect": "F on O's site", "site": ["O", "4e", 0.0054, 0.5197, 0.2604]}, "method": {"name": "HSE06 supercell at one k-point, with the atoms held where r²SCAN left them after a search in PBEsol, and corrected for its size", "program": "VASP 6.6.1, with our DFT code for the band gap and the permittivities, and pydefect 0.10.1 for the correction", "known_error": "Twenty donors' levels were 0.13 eV from measured ones on average, but the eight deeper than 0.1 eV were 0.3 off and the worst 1.2."}, "notes": ["Only the nearest neighbours are listed, so longer bonds may be left out.", "In such a compound of Ta and V, HSE06's gap may be too wide as well as too narrow, and the levels' depths err with it.", "The remaining notes are on the crystal's structure and ground state.", "In our tests on thirteen oxides of pentavalent V, the gap in r²SCAN was from 13% narrower than the measured one to 30% wider, and more often wider."], "caution": "Some of these results are doubtful; see the notes after them.", "structure": {"cell": {"a": 13.778, "b": 5.53, "c": 13.901, "beta": 120.34}, "sites": [["Ta", "4e", 0.0587, 0.2472, 0.3578], ["Ta", "4e", 0.4413, 0.7486, 0.7991], ["V", "4e", 0.1544, 0.7406, 0.562], ["V", "4e", 0.3457, 0.2424, 0.9076], ["O", "4e", 0.0054, 0.5197, 0.2604], ["O", "4e", 0.0768, 0.7452, 0.1268], ["O", "4e", 0.1194, 0.5251, 0.9724], ["O", "4e", 0.128, 0.0237, 0.9925], ["O", "4e", 0.2045, 0.248, 0.3654], ["O", "4e", 0.2953, 0.7425, 0.1611], ["O", "4e", 0.3749, 0.522, 0.3669], ["O", "4e", 0.378, 0.0234, 0.3509], ["O", "4e", 0.423, 0.2371, 0.5499], ["O", "4e", 0.4971, 0.0192, 0.757]], "relaxed_in": "r²SCAN", "starting_structure": "a calculated one from the Materials Project"}, "values": {"host_band_gap_eV": 3.6, "stable_charges": [1, 0], "further_charges_may_be_stable": true, "transition_levels": [{"charges": "+1/0", "above_valence_band_eV": 3.09, "below_conduction_band_eV": 0.52}]}, "ground_state": {"method": "r²SCAN", "program": "our DFT code", "energy_above_hull_meV_per_atom": 0, "magnetic_order": "none"}, "notes_on_the_results": {"notes": ["Charges from +1 to −1 were calculated, in a supercell of 112 atoms whose images lie 11.1 Å apart. There, at one mean-value k-point, away from Γ, VASP relaxed twelve defect structures with PBEsol, and then, with r²SCAN, the best at each charge that the defect held. A relaxation stops, often at its first step in the second functional, once it is predicted to gain under 4 meV more in the first or 8 meV in the second, and that gain is counted. One that runs out of steps may have up to 50 meV left. The size correction (after Kumagai and Oba) uses a static permittivity of 25 to 44 by axis. Of three sites it is on the one that is lowest at a charge of +1, by 0.40 and 0.41 eV in PBEsol. Its other charges were started only there, and on another site its levels may differ. Of the ten sites that O has, only three were calculated.", "VASP then ran HSE06 on two of the defect's structures and on the perfect cell, with the atoms held. Those are the states that were stable in r²SCAN or might become so, and the hybrid hasn't tested any other charge. The valence-band top is the perfect cell's highest level, moved by r²SCAN's step from its k-point to the true top, and the gap of 3.6 eV is HSE06's by our DFT code. These values leave out spin–orbit coupling, which hardly changes the ground state's gap.", "As the Fermi level rises through the gap, the defect's charge goes from +1 to 0. (+1/0) lies 3.09 eV above the valence-band top and 0.52 eV below the conduction-band bottom. No negative state was found to be stable in the gap (but no starting structure put a second electron into the first one's distortion).", "Counting from the valence-band top, the study from r²SCAN's energies, in the same gap, has (+1/0) at 3.16 eV. That study's energy at a charge of 0 isn't plain r²SCAN's, whose self-interaction tends to spread a carrier. The trapped electron's energy is taken from its orbital, as calculated in the same structure without that carrier.", "At a charge of +1, it has 2 Ta at 2.07 Å, where O had 2 Ta at 1.90 Å. At a charge of 0, with one unpaired electron and 79% of the atoms' spin on one V, it has 2 Ta at 2.05 to 2.12 Å, where O had 2 Ta at 1.90 Å.", "At a charge of 0, HSE06 leaves a force of 1.3 eV/Å, net of any in the perfect cell, on an atom, so that state might gain up to some tenths of an eV by relaxing. With self-interaction taken out, the study in r²SCAN traps an electron 0.44 eV from the conduction-band bottom, at a charge of 0. Methods can differ by half an eV or more on such a carrier, even on one structure.", "At a charge of −1 the extra electrons spread widely from each of the search's usual starting structures that settled in PBEsol, whose conduction band lies too low. So four distorted starting structures were relaxed again at a k-point where that band lies 0.26 eV higher. None gave a settled structure with those electrons localised in the gap. A DX centre isn't ruled out."]}, "run_times": {"this_property": ["Our DFT code, HSE06 single point (56 atoms, 8 k-points): 3.6 min on 32 vCPUs (AMD EPYC).", "Our DFT code, r²SCAN single point with band energies (56 atoms, 30 k-points, bands at 4 k-points): 22 s on 16 vCPUs (AMD EPYC).", "Our DFT code, r²SCAN DFPT Γ-point phonons, permittivity and Born charges with their ground state (56 atoms, 16 k-points, further k-points of its own for the field's response): 8.1 min on 16 vCPUs (AMD EPYC).", "pydefect, finite-size charge corrections, 15 runs: 2 to 5 s each on 4 vCPUs, summing to 37 s.", "Its runs, timed or not, include those on the perfect crystal, and the semilocal search for the defect's structures."]}}